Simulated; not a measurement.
{"formula": "As2S3O12", "space_group": "P2_1/c", "property": "surface energy and band edges", "of": {"face": "(1 0 -2)", "termination": "O, with half a plane of O at 0.26 Å and O at 0.80 Å beneath it as cut"}, "method": {"name": "r²SCAN+rVV10 on a slab, with HSE06 for the band edges that are marked so", "program": "dft", "known_error": "In our tests on ten faces, ionisation energies were on average 0.4 eV off in HSE06 and 0.8 in r²SCAN, and up to 1.1 and 1.7 too low (MgO), and seven faces' affinities 0.3 and 0.4 eV off on average, and up to 0.9 and 1.2; the surface energy is untested."}, "notes": ["The band edges are the crystal's own, and leave out the face's states in the gap.", "Layers, chains or molecules can stay where the learned potential left them, with forces under the limit, so the outer atoms' moves are unsure.", "The cut isn't flat, but goes round some atoms.", "The cut breaks 2.9 As–O (1.89 Å) bonds per nm², for the two new faces together.", "The slab is bare and stoichiometric. A learned potential (PET-OMat) chose its cut and starting positions, from which r²SCAN+rVV10 relaxed it, with its middle held. A reconstruction may have been missed.", "The remaining notes are on the crystal's structure and ground state.", "The gap in r²SCAN+rVV10 is typically 20 to 30% too narrow, by our tests."], "caution": "Some of these results are doubtful; see the notes after them.", "structure": {"cell": {"a": 9.371, "b": 5.201, "c": 19.01, "beta": 89.76}, "sites": [["As", "4e", 0.1251, 0.1803, 0.3686], ["As", "4e", 0.3718, 0.2517, 0.1288], ["S", "4e", 0.1424, 0.5805, 0.6842], ["S", "4e", 0.1969, 0.0501, 0.5139], ["S", "4e", 0.4209, 0.1448, 0.8489], ["O", "4e", -0.0004, 0.5552, 0.6424], ["O", "4e", 0.1081, 0.0531, 0.5761], ["O", "4e", 0.1417, 0.2371, 0.9635], ["O", "4e", 0.156, 0.6676, 0.2125], ["O", "4e", 0.1511, 0.1382, 0.2303], ["O", "4e", 0.2174, 0.6831, 0.9761], ["O", "4e", 0.2624, 0.0709, 0.8454], ["O", "4e", 0.253, 0.5414, 0.6241], ["O", "4e", 0.3449, 0.1633, 0.5359], ["O", "4e", 0.4282, 0.1001, 0.3789], ["O", "4e", 0.4912, 0.095, 0.7833], ["O", "4e", 0.4793, 0.5521, 0.4037]], "relaxed_in": "r²SCAN+rVV10", "starting_structure": "a measured one from the Crystallography Open Database", "slab": {"atoms": 204, "thickness_A": 20.0, "surface_cell": {"a": 5.2, "b": 26.75, "gamma": 90.0}}}, "values": {"surface_energy_J_per_m2": 0.43, "ionisation_energy_eV": 8.83, "electron_affinity_eV": 3.55, "ionisation_energy_hse06_eV": 9.62, "electron_affinity_hse06_eV": 3.14, "gap_at_face_eV": 4.83, "filled_surface_states_above_valence_top_eV": 0.46, "tensile_surface_stress_averaged_over_directions_N_per_m": 0.5, "outer_atoms_move_out_from_slab_middle_A": {"O": -0.28}}, "ground_state": {"method": "r²SCAN+rVV10", "program": "dft", "energy_above_hull_meV_per_atom": 0, "magnetic_order": "none"}, "notes_on_the_results": {"notes": ["Relaxing moves O atoms by up to 2.3 Å, so the values are of a face that has rearranged, and may no longer end as it was cut.", "The surface stress isn't converged with thickness: a thinner slab gives 0.8 N/m."]}, "run_times": {"this_property": ["The learned potential PET-OMat, first guess at the structure, which DFT may not use (68 atoms): 19 s on 4 vCPUs (AMD EPYC).", "The learned potential PET-OMat, screening and relaxations of candidate slabs, 6 runs: from 8 s (at most 128 atoms) to 15 min (at most 200 atoms, 7 faces) on 16 vCPUs (AMD EPYC), summing to 33 min.", "r²SCAN+rVV10 relaxation in a fixed cell, 6 runs (cell with vacuum): from 63 s (68 atoms, 8 k-points, 10 steps) to 6.4 min (136 atoms, 4 k-points, 21 steps) on 16 vCPUs, summing to 19 min.", "r²SCAN+rVV10 single point, 12 runs: from 10 s (68 atoms, 6 k-points, cell with vacuum) to 3.7 min (204 atoms, 6 k-points, cell with vacuum) on 16 vCPUs, summing to 14 min.", "r²SCAN+rVV10 single point with band energies, 5 runs: from 11 s (68 atoms, 8 k-points, bands at 1 k-point) to 10 min (204 atoms, 6 k-points, bands at 10 k-points, cell with vacuum) on 16 vCPUs, summing to 18 min.", "HSE06 single point with band energies (68 atoms, 6 k-points, bands at 2 k-points): 53 s on 32 vCPUs (Intel Xeon).", "HSE06 single point, 3 runs (cell with vacuum): from 1.7 min (68 atoms, 6 k-points) to 7.9 min (136 atoms, 3 k-points) on 16 vCPUs (Intel Xeon), summing to 14 min.", "Together these used 27 vCPU-hours.", "These runs were for 3 cuts of its faces together."]}}